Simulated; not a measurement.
{"material": "amorphous B₀.₉Ba₀.₁O₁.₂₄N₀.₁₄ on Ga₂AsSb", "family": "amorphous insulators on silicon, germanium and other cubic channels", "design": {"channel": "Ga2AsSb", "host": "B", "guest": "Ba", "share": 0.1, "nitrogen": 0.1}, "what": "one cell of amorphous B₀.₉Ba₀.₁O₁.₂₄N₀.₁₄", "formula": "Ba5B49N7O68", "method": "Quenched from the melt with the learned potential PET-MAD, which also gave the vibrations, and relaxed with its cell in r²SCAN (our DFT code). The gap with vibrations is from one snapshot, so its difference from the gap at rest is noisy. A gap is at Γ. It passes over one filled level for every 20 anions, and up to as many empty ones that are spread over fewer than ten atoms. The optical permittivity is from r²SCAN in VASP.", "check_against_measurements": {"summary": "This method failed its check, against internal photoemission from one group on 12 channels and photoemission from seven groups on silicon. Between channels, a change in the insulator's conduction edge over the channel's valence edge was 0.68 eV off (root mean square), where 0.5 was allowed and predicting no change gives 0.70. A change of insulator was 0.69 eV off for electrons, against 0.64, and 0.87 for holes, against 0.92. Without silica, both were about twice as far off as predicting no change. Against internal photoemission, the conduction edges of insulators other than silica lay 0.5 eV too low on silicon, on average, and 0.5 eV too high on germanium. Barriers for holes were 0.7 eV too high on average, and Al₂O₃'s and HfO₂'s on silicon 0.9 to 2.3 eV too high. Nine of the alloy channels weren't compared, SiGe among them. The channel's gap, which the barrier for electrons subtracts, is unchecked, as are the density, the permittivity and the bonds.", "properties": {}}, "caveats": ["By our own rule, a cell is partly crystallised if its cations' strongest Bragg peak is over half a perfect crystal's. Glassy ones have 0.15 to 0.4 of it, and some lie between.", "The hybrid's gaps of these glasses can miss those of real films by about 2 eV either way. Silica's is 9.9 eV against a measured 8.9 (Afanas'ev and Stesmans, 2000)."], "quench_ps": 15.0, "partly_crystallised": false, "density_g_cm3": 2.191, "optical_permittivity_zz": 2.301, "gap_ev": {"r2scan": 5.041, "hse06": 5.987, "dielectric_dependent_pbe0": 8.425, "dielectric_dependent_pbe0_with_vibrations": 7.98}, "cations": {"B": {"anions_around": 3.02, "median_bond_angstrom": 1.371}, "Ba": {"anions_around": 7.4, "median_bond_angstrom": 2.814}}, "largest_force_left_ev_angstrom": 0.049, "structure_from_learned_potential": {"lattice_angstrom": [[12.195, 0.0, 0.0], [0.0, 12.195, 0.0], [0.0, 0.0, 12.195]], "sites_fractional": [["B", 0.9252, 0.427, 0.5149], ["Ba", 0.2827, 0.9226, 0.3775], ["B", 0.2925, 0.2503, 0.9596], ["O", 0.3026, 0.5157, 0.9919], ["O", 0.1846, 0.8424, 0.1511], ["B", 0.8211, 0.2734, 0.4289], ["B", 0.746, 0.2329, 0.6943], ["O", 0.7095, 0.5967, 0.6383], ["B", 0.7507, 0.7725, 0.4037], ["O", 0.5616, 0.7824, 0.005], ["O", 0.9467, 0.5006, 0.2707], ["B", 0.117, 0.9258, 0.1236], ["O", 0.6312, 0.4359, 0.8583], ["O", 0.4778, 0.6455, 0.7263], ["B", 0.8504, 0.2816, 0.8518], ["O", 0.9148, 0.3267, 0.4636], ["B", 0.6751, 0.496, 0.19], ["O", 0.8924, 0.3647, 0.7869], ["O", 0.3137, 0.0818, 0.1479], ["O", 0.3754, 0.2907, 0.4694], ["O", 0.9532, 0.5049, 0.9052], ["N", 0.2852, 0.1497, 0.335], ["B", 0.0745, 0.0175, 0.9314], ["B", 0.6572, 0.6446, 0.551], ["B", 0.1769, 0.0969, 0.5688], ["N", 0.2527, 0.1851, 0.5416], ["O", 0.7622, 0.2103, 0.2224], ["B", 0.4098, 0.64, 0.357], ["O", 0.8922, 0.9214, 0.0967], ["B", 0.1383, 0.2325, 0.0862], ["O", 0.2122, 0.4862, 0.5264], ["O", 0.7103, 0.3924, 0.193], ["B", 0.4975, 0.5844, 0.1786], ["O", 0.5349, 0.9362, 0.1667], ["O", 0.7305, 0.5785, 0.2435], ["O", 0.3995, 0.2557, 0.203], ["B", 0.9354, 0.782, 0.871], ["O", 0.9965, 0.0995, 0.9312], ["O", 0.1977, 0.2413, 0.1797], ["O", 0.1595, 0.0768, 0.6811], ["O", 0.3766, 0.739, 0.3705], ["O", 0.6965, 0.0238, 0.2132], ["B", 0.6671, 0.7969, 0.0457], ["B", 0.3613, 0.4427, 0.692], ["O", 0.7618, 0.2276, 0.8106], ["O", 0.539, 0.1302, 0.1583], ["B", 0.3168, 0.5188, 0.5054], ["B", 0.3039, 0.1774, 0.2205], ["B", 0.9411, 0.5919, 0.9737], ["Ba", 0.5164, 0.2392, 0.8105], ["B", 0.0991, 0.9965, 0.7263], ["B", 0.0526, 0.4543, 0.278], ["B", 0.3278, 0.4536, 0.9036], ["O", 0.3745, 0.8359, 0.1364], ["O", 0.9731, 0.7728, 0.7679], ["Ba", 0.5625, 0.3812, 0.4925], ["O", 0.7267, 0.88, 0.0024], ["Ba", 0.2922, 0.4423, 0.2125], ["O", 0.4971, 0.5989, 0.2902], ["O", 0.8665, 0.5503, 0.7376], ["B", 0.9621, 0.8463, 0.6827], ["O", 0.6564, 0.2739, 0.6496], ["O", 0.128, 0.041, 0.4882], ["B", 0.834, 0.9017, 0.5396], ["B", 0.3246, 0.2729, 0.5796], ["O", 0.0303, 0.9318, 0.6659], ["O", 0.024, 0.4737, 0.5279], ["O", 0.5455, 0.6327, 0.5435], ["B", 0.9724, 0.1913, 0.9902], ["B", 0.3621, 0.0776, 0.0476], ["O", 0.3389, 0.3407, 0.9159], ["B", 0.9368, 0.9822, 0.178], ["B", 0.8287, 0.1168, 0.5493], ["N", 0.4318, 0.6524, 0.9191], ["O", 0.3537, 0.546, 0.4027], ["N", 0.3614, 0.4991, 0.8], ["O", 0.1114, 0.9759, 0.8367], ["O", 0.6333, 0.6389, 0.8999], ["B", 0.7758, 0.1022, 0.224], ["N", 0.1237, 0.4208, 0.3578], ["B", 0.5065, 0.2229, 0.2154], ["O", 0.8938, 0.8804, 0.9078], ["B", 0.6322, 0.5346, 0.8783], ["B", 0.4426, 0.9167, 0.1042], ["N", 0.352, 0.3302, 0.6746], ["B", 0.5377, 0.6949, 0.9414], ["B", 0.276, 0.7933, 0.1004], ["O", 0.8317, 0.4736, 0.5572], ["O", 0.759, 0.765, 0.2931], ["B", 0.4696, 0.6029, 0.6231], ["O", 0.8939, 0.2609, 0.9537], ["B", 0.3529, 0.6253, 0.0145], ["B", 0.8377, 0.8936, 0.0045], ["O", 0.9371, 0.6988, 0.946], ["B", 0.1202, 0.4587, 0.4669], ["N", 0.3899, 0.5197, 0.5993], ["B", 0.8071, 0.5408, 0.6433], ["O", 0.713, 0.6885, 0.4664], ["O", 0.8233, 0.1599, 0.4443], ["O", 0.1839, 0.2468, 0.9844], ["O", 0.7392, 0.326, 0.3776], ["B", 0.7312, 0.6867, 0.2185], ["O", 0.3797, 0.9501, 0.5599], ["O", 0.8314, 0.1847, 0.6376], ["B", 0.4181, 0.6018, 0.8133], ["O", 0.8363, 0.0086, 0.5689], ["O", 0.8817, 0.8249, 0.6067], ["O", 0.3605, 0.1619, 0.9708], ["O", 0.5805, 0.5242, 0.1316], ["O", 0.027, 0.214, 0.0885], ["B", 0.3035, 0.2007, 0.4331], ["O", 0.473, 0.0762, 0.6934], ["O", 0.4071, 0.6129, 0.1218], ["O", 0.4176, 0.9855, 0.0173], ["B", 0.4251, 0.0133, 0.6274], ["O", 0.5771, 0.2795, 0.2804], ["O", 0.2655, 0.7064, 0.0349], ["B", 0.6969, 0.2995, 0.2635], ["O", 0.9244, 0.5707, 0.0834], ["Ba", 0.06, 0.1764, 0.347], ["O", 0.078, 0.4606, 0.1602], ["O", 0.7814, 0.8712, 0.4465], ["B", 0.9064, 0.4736, 0.8086], ["O", 0.7085, 0.7206, 0.1142], ["O", 0.8841, 0.0637, 0.2324], ["B", 0.5904, 0.0329, 0.1798], ["B", 0.9753, 0.5131, 0.1609], ["O", 0.121, 0.9748, 0.0243], ["O", 0.0456, 0.9645, 0.2049]]}, "structure_after_r2scan": {"lattice_angstrom": [[12.086, 0.473, -0.561], [0.473, 12.188, -0.317], [-0.561, -0.317, 12.413]], "sites_fractional": [["B", 0.9011, 0.4321, 0.5032], ["Ba", 0.3088, 0.9317, 0.3461], ["B", 0.2754, 0.244, 0.9509], ["O", 0.308, 0.502, 0.9965], ["O", 0.2033, 0.8522, 0.1277], ["B", 0.8168, 0.2559, 0.4378], ["B", 0.6959, 0.2528, 0.6841], ["O", 0.7029, 0.6203, 0.6364], ["B", 0.7093, 0.7978, 0.4537], ["O", 0.6043, 0.7276, 0.0338], ["O", 0.9681, 0.5934, 0.2434], ["B", 0.1288, 0.9317, 0.0871], ["O", 0.6022, 0.3574, 0.9397], ["O", 0.485, 0.6157, 0.7548], ["B", 0.8112, 0.2696, 0.8433], ["O", 0.8997, 0.3287, 0.4528], ["B", 0.6909, 0.5125, 0.2444], ["O", 0.8355, 0.3622, 0.7934], ["O", 0.3113, 0.0852, 0.1354], ["O", 0.3655, 0.3022, 0.4662], ["O", 0.928, 0.4925, 0.9102], ["N", 0.2892, 0.1606, 0.3178], ["B", 0.0911, 0.0293, 0.9051], ["B", 0.6194, 0.6631, 0.5656], ["B", 0.1957, 0.0946, 0.5403], ["N", 0.2533, 0.1895, 0.5175], ["O", 0.7592, 0.2208, 0.2149], ["B", 0.3896, 0.6249, 0.3704], ["O", 0.8655, 0.9224, 0.0886], ["B", 0.1256, 0.2346, 0.0719], ["O", 0.1848, 0.5028, 0.5233], ["O", 0.733, 0.4102, 0.2613], ["B", 0.4955, 0.5696, 0.2093], ["O", 0.5483, 0.9373, 0.1676], ["O", 0.7397, 0.5994, 0.2991], ["O", 0.3883, 0.2631, 0.1899], ["B", 0.9913, 0.7702, 0.8609], ["O", 0.9919, 0.0929, 0.9085], ["O", 0.1868, 0.2496, 0.1674], ["O", 0.1947, 0.0775, 0.6514], ["O", 0.356, 0.7267, 0.3616], ["O", 0.7065, 0.0326, 0.2167], ["B", 0.7131, 0.7472, 0.0682], ["B", 0.3461, 0.4404, 0.6974], ["O", 0.734, 0.2096, 0.7866], ["O", 0.5339, 0.131, 0.1591], ["B", 0.2926, 0.5248, 0.5164], ["B", 0.2995, 0.1851, 0.2071], ["B", 0.966, 0.5927, 0.9419], ["Ba", 0.4854, 0.216, 0.7967], ["B", 0.132, 0.017, 0.7055], ["B", 0.0327, 0.4915, 0.2636], ["B", 0.3227, 0.4405, 0.9041], ["O", 0.3975, 0.8285, 0.1266], ["O", 0.0393, 0.814, 0.7801], ["Ba", 0.549, 0.3964, 0.4804], ["O", 0.7781, 0.7782, 0.9917], ["Ba", 0.2707, 0.4482, 0.215], ["O", 0.4796, 0.5655, 0.3181], ["O", 0.8583, 0.5359, 0.7315], ["B", 0.9972, 0.8732, 0.6938], ["O", 0.605, 0.3184, 0.6694], ["O", 0.1508, 0.0323, 0.4591], ["B", 0.8226, 0.9228, 0.587], ["B", 0.3135, 0.2803, 0.5672], ["O", 0.0561, 0.9497, 0.6541], ["O", 0.9947, 0.486, 0.515], ["O", 0.5135, 0.6304, 0.5688], ["B", 0.9573, 0.1815, 0.9719], ["B", 0.3583, 0.0734, 0.0401], ["O", 0.3125, 0.3283, 0.9023], ["B", 0.9357, 0.9875, 0.1483], ["B", 0.8144, 0.1281, 0.5576], ["N", 0.4552, 0.6145, 0.947], ["O", 0.3323, 0.5456, 0.4198], ["N", 0.3609, 0.4854, 0.8107], ["O", 0.147, 0.0254, 0.8162], ["O", 0.6535, 0.5551, 0.9503], ["B", 0.7803, 0.1117, 0.2142], ["N", 0.0895, 0.4412, 0.3488], ["B", 0.5006, 0.2339, 0.2014], ["O", 0.9429, 0.8422, 0.9342], ["B", 0.6255, 0.4538, 0.946], ["B", 0.4547, 0.9136, 0.102], ["N", 0.3274, 0.3314, 0.6687], ["B", 0.5671, 0.6383, 0.9784], ["B", 0.2951, 0.7915, 0.0876], ["O", 0.8057, 0.4768, 0.547], ["O", 0.7452, 0.788, 0.3529], ["B", 0.4542, 0.5917, 0.6478], ["O", 0.8624, 0.2425, 0.9418], ["B", 0.3656, 0.6051, 0.0257], ["B", 0.8646, 0.8441, 0.0062], ["O", 0.9984, 0.6594, 0.8687], ["B", 0.0904, 0.4772, 0.4589], ["N", 0.3663, 0.5218, 0.6156], ["B", 0.7912, 0.5443, 0.6377], ["O", 0.6368, 0.7283, 0.4857], ["O", 0.8542, 0.1464, 0.46], ["O", 0.1678, 0.2453, 0.9746], ["O", 0.7132, 0.28, 0.3912], ["B", 0.7436, 0.7061, 0.2738], ["O", 0.4795, 0.9778, 0.4726], ["O", 0.7621, 0.2219, 0.6], ["B", 0.4306, 0.5748, 0.8366], ["O", 0.8286, 0.0329, 0.6082], ["O", 0.8953, 0.8502, 0.6431], ["O", 0.3495, 0.1534, 0.9637], ["O", 0.5967, 0.5367, 0.1741], ["O", 0.017, 0.21, 0.0686], ["B", 0.3048, 0.2099, 0.4184], ["O", 0.5427, 0.0712, 0.6503], ["O", 0.4056, 0.5926, 0.1406], ["O", 0.4188, 0.9775, 0.0151], ["B", 0.5118, 0.0236, 0.5615], ["O", 0.5705, 0.3061, 0.251], ["O", 0.2815, 0.699, 0.0278], ["B", 0.6925, 0.3032, 0.2731], ["O", 0.9712, 0.6259, 0.0497], ["Ba", 0.0618, 0.1893, 0.3314], ["O", 0.0501, 0.4635, 0.1488], ["O", 0.7394, 0.8859, 0.5184], ["B", 0.8758, 0.4632, 0.8114], ["O", 0.7551, 0.7353, 0.1709], ["O", 0.8926, 0.0742, 0.2094], ["B", 0.5965, 0.0361, 0.1823], ["B", 0.9902, 0.5657, 0.1379], ["O", 0.1415, 0.9705, 0.9891], ["O", 0.0494, 0.9739, 0.1539]]}, "run_times": ["r²SCAN and HSE06 on the channel's crystal in our DFT code (8 atoms): 91 s on 16 vCPUs (AMD EPYC).", "melt, quench and vibrations of the glass with PET-MAD, 6 runs (129 atoms): 4,871 to 5,123 s each on 4 vCPUs (AMD EPYC).", "r²SCAN relaxation of the glass in our DFT code, 6 runs (129 atoms): 512 to 1,041 s each on 16 vCPUs (AMD EPYC, Intel Xeon).", "levels of the glass in our DFT code, once with HSE06 and twice with dielectric-dependent PBE0, 6 runs (129 atoms): 366 to 731 s each on 16 vCPUs (AMD EPYC, Intel Xeon).", "melt and quench of the insulator on the channel with PET-MAD, 10 runs (280 atoms): 645 to 3,245 s each on 16 vCPUs (AMD EPYC, Intel Xeon).", "r²SCAN relaxation of the stack in our DFT code, 10 runs (280 atoms): 314 to 651 s each on 16 vCPUs (AMD EPYC, Intel Xeon)."]}